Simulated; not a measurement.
{"formula": "Ru2ZrGe", "space_group": "Fm-3m", "property": "relaxed structure and formation energy", "method": {"name": "r²SCAN", "program": "dft", "known_error": "On alloys and other crystals with few anions or none in our tests, it missed measured formation enthalpies by 0.05 eV per atom and volumes by 1.5% on average. Its competing phases and elements may have used one too. Put on one zero, their energies agreed within 0.13 meV per atom in nine of ten, but about one magnetic run in fifty ended in another state."}, "notes": ["A learned potential took the relaxation's first steps, and DFT finished it. No distortion of lower symmetry was looked for, except any that an order of spins or orbitals brings, so the crystal may be unstable against one.", "The hull is built from a list of measured and predicted phases of these elements, in the same method. Most of those were relaxed by a learned potential and then loosely by DFT, which in a few left the potential's cell as it was.", "In our tests the cohesive energies of 22 transition metals missed by 0.4 eV per atom on average, and a compound carries its elements' errors in proportion.", "The formation energy is relative to hcp Ru, ω-Zr (lower in r²SCAN than its usual form) and diamond Ge.", "Our list of phases has no other structure of this formula, so none was compared.", "The relaxed crystal is itself among the listed phases, one from the Materials Project.", "In an intermetallic compound, boride, carbide or silicide of a transition metal, the gap in r²SCAN can be too wide as well as too narrow."], "caution": "Some of these results are doubtful; see the notes after them.", "structure": {"cell": {"a": 6.245}, "sites": [["Ru", "8c", 0.25, 0.25, 0.25], ["Zr", "4a", 0, 0, 0], ["Ge", "4b", 0.5, 0.5, 0.5]], "relaxed_in": "r²SCAN", "before_relaxation": {"source": "a calculated one from the Materials Project", "space_group": "Fm-3m", "cell": {"a": 6.249}, "sites": [["Ru", "8c", 0.25, 0.25, 0.25], ["Zr", "4a", 0, 0, 0], ["Ge", "4b", 0.5, 0.5, 0.5]]}}, "values": {"formation_energy_eV_per_atom": -0.662, "energy_above_hull_meV_per_atom": 0, "cohesive_energy_eV_per_atom": 6.2, "band_gap_eV": 0.12, "gap_is_direct": false, "least_direct_gap_eV": 0.21, "density_g_per_cm3": 9.98, "volume_Å3_per_atom": 15.22, "magnetic_order": "none", "dimensions_of_bonding": 3, "is_polar": false, "nearest_neighbours_Å": {"Ru–Ge": 2.7, "Ru–Zr": 2.7}, "neighbours": {"Ru": "4 Zr at 2.70 Å, 4 Ge at 2.70 Å and 6 Ru at 3.12 Å", "Zr": "8 Ru at 2.70 Å and 6 Ge at 3.12 Å", "Ge": "8 Ru at 2.70 Å and 6 Zr at 3.12 Å"}, "lowest_mixture_of_other_formulas": [{"formula": "ZrRuGe", "space_group": "Ima2", "share_of_atoms": 0.75, "formation_energy_eV_per_atom": -0.854, "structure_is_from": "the Materials Project"}, {"formula": "Ru", "share_of_atoms": 0.25}], "energy_above_that_mixture_meV_per_atom": -21}, "notes_on_the_results": {"notes": ["With a gap as narrow as this crystal's, r²SCAN can put the wrong valley lowest, as it does in Ge.", "No moments survive from a start with parallel spins.", "The band gap is indirect, from Γ to X. The least direct gap lies at Γ."]}, "run_times": {"relaxation_and_ground_state": ["The learned potential PET-MAD, first guess at the structure, which DFT may not use (4 atoms): 13 s on 4 vCPUs (Intel Xeon).", "r²SCAN single point, 5 runs (4 atoms): from 3 s (9×9×9 k-mesh) to 5 s (6×6×6 k-mesh, spin-polarised, light settings) on 4 vCPUs (AMD EPYC), summing to 22 s.", "r²SCAN relaxation (4 atoms, 7×7×7 k-mesh, 4 steps): 5 s on 4 vCPUs (AMD EPYC).", "r²SCAN single point with band energies, 4 runs (4 atoms, 7×7×7 k-mesh): from 4 s (bands at 2 k-points) to 7 s (bands at 73 k-points) on 4 vCPUs (AMD EPYC), summing to 21 s.", "Together these used 4.1 vCPU-minutes."]}}